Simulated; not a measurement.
{"subject": "A step of wet etching: the Ti–O bond of Ti(OSiH₃)₂(OH)–OSiH₃, attacked in water by OH⁻, with 3 further water molecules", "context": "The cluster is a free molecule that stands for one site of a silicate of Ti, with no lattice to hold it. A metal starts with at most four neighbours here, fewer than it has in many solids, and so may react far more easily than its film. Its levels include its uptake of water, which is taken to be fast, so they aren't like for like with a nonmetal's. It can take up only the case's own few waters, which it shares with any second metal, so it may still have too few. The etchant is met in TMAH, KOH and ammonia baths. Clusters and etchants are crossed systematically, so this needn't be a workable etch, and one step's rate isn't a film's etch rate.", "cluster_smiles": "[OH][Ti:1]([O][SiH3])([O][SiH3])[O:2][SiH3]", "etchant_smiles": "[OH-:3]", "numbered_atoms": "1 is the centre, 2 leaves it, and 3 or an atom like it attacks. Protons on N, O, S and halogens are free to move, so the names are of the starting forms.", "total_charge": -1, "method": {"search": "A learned potential (OrbMol-v2), with a correction for the solvent that we fitted to DFT, searched at random for the complexes, intermediates and saddles, with protons passing directly or by way of the other molecules. It kept only paths on which the named etchant breaks the named bond, though a water may bind the centre too, and which leave the cluster's other bonds whole. So an attack by another of the molecules, on another bond or on a capping group may be faster. It also left out structures with a further bridge to a metal, which can be much lower. Most of that search ran on a quicker network that we taught to copy the potential, which then refined the lowest. A second search tried more of the waters on each metal, and other ways of sharing them and their protons, at the minima and saddles of the likelier paths, and a third did so again at those that then seemed to decide the barrier. DFT converged those that seemed clearly lower, and ωB97M-V chose among them. B3LYP-D4 binds each of a metal's ligands about 10 kJ/mol more weakly than ωB97M-V. That, and its liking for H₃O⁺, were then allowed for in choosing those forms, the paths and the side wells. All structures are closed shells, so no path by way of radicals, or of the solid's own electrons and holes, was searched.", "structures_and_vibrations": "B3LYP-D4 in PySCF, in a C-PCM continuum of water with SMD's radii (but at least 2 Å for metals), then converged the lowest candidates, followed each saddle downhill to both its ends by relaxations in short steps, and gave the vibrations, by differences of its forces. Its basis is def2-SVP on H to F, and def2-TZVP on heavier atoms without the main groups' f functions, with diffuse functions on N, chalcogens and halogens. Every structure, vibration and energy here is from DFT or beyond. ", "energies": "Final energies are single points by PySCF, in the def2-TZVPD basis with density fitting, in SMD's continuum of water at 25 °C, with SMD18's radii for Br and I and at least 2 Å for each metal. Elements past Kr have def2's scalar-relativistic core potentials, and there is no other relativity, no spin–orbit coupling and no counterpoise correction. The second continuum is C-PCM, with 1.2 times the van der Waals radii (1.32 Å for H, and at least 2.4 Å for metals) and no surface tensions. The values in a vacuum are on the same structures. There most ions with two or more negative charges don't bind their last electrons, which only the basis holds in. CCSD(T) is a composite estimate of its basis limit in a vacuum, with ωB97M-V's solvation energy added: Hartree–Fock in quadruple zeta, MP2's correlation extrapolated from triple and quadruple zeta (both by PySCF), and Psi4's DLPNO-CCSD(T) less its local MP2 in triple zeta, with its normal cut-offs, but for a tight one on pairs and looser ones on triples. The bases are jun-cc-pV(n+d)Z for H, B to F and Al to Cl, cc-pwCVnZ for the d block, and aug-cc-pwCVnZ less its highest diffuse shell for the heavier p block, with core potentials from Cu on. The d block's outer cores and the heavier p block's d shells are correlated, and other cores are frozen. On 14 small reactions of ours, the local approximation was 0.014 eV (0.6% of their mean size) from canonical CCSD(T) on average, and at most 0.04 eV (3%), and bound every complex a little too weakly.", "charges_and_bond_orders": "Charges, Wiberg's bond orders (both in intrinsic atomic orbitals) and frontier levels are ωB97M-V's in SMD. Atoms are numbered by their lines in that point's own structure, and angles are in degrees.", "free_energies": "A free energy adds to each method's energy the zero-point and thermal terms of a rigid rotor and harmonic oscillator, with Grimme's free-rotor entropy for soft modes, at 1 mol/L. Each state is the lowest arrangement that was found for it, with no symmetry number or entropy of conformers, so values are for one bond. Changes of conformer and of hydrogen bonds, the moves of protons away from an intermediate's centre or within the reactants' and products' complexes, and a metal's uptake of water are all taken to be fast.", "barriers_and_rates": "The barrier is the largest rise in free energy along the path, from the separate reactants, their complex, or any intermediate that is reached before that rise's top. B3LYP-D4, with estimated thermal terms, judges which minima off the path are so reached. But where such a minimum seemed deep enough to raise the barrier, and its way in lay within about 30 kJ/mol of that top, ωB97M-V at 25 °C settles it for all methods. Every method's barrier is along the path that is lowest by ωB97M-V, which needn't be its own lowest. Rates are Eyring's, with no tunnelling or recrossing. The continuum is that of pure water at 25 °C at every temperature, which is a rough stand-in for a hot or concentrated bath, and its own entropy is counted in the energy. Bringing molecules together costs a gas's entropy here, so a barrier from the separate reactants probably grows too fast with temperature, by roughly 15 kJ/mol in 100 K, and these rates give no reliable activation energy."}, "known_errors": "These calculations missed their check against measurements, in every method. On 31 measured rates of molecules in water, ωB97M-V's barriers are 13 kJ/mol (17%) off on average, which is over a hundredfold in rate. It orders 49 of 53 clearly different pairs of molecules' rates rightly, but its differences are about as far off as the measured ones are large. Against 19 etch rates of Si, Ge and their compounds, each taken as one site's barrier, it's 27 kJ/mol (30%) off, and orders only 16 of 21 clear pairs rightly, so it doesn't predict selectivities. Its 22 activation energies are 30 kJ/mol (51%) too low on average. No molecule tested an oxidation, fluoride's attack on Si, or any bond of Si or Ge but Si–O, and nothing tested HfO₂, ZrO₂, a low-k film or any III–V compound but AlN. For metals, ωB97M-V's barriers are 15 kJ/mol (29%) too low on average for eight exchanges on dissolved Al and Ga. Against nine etch rates of metals' oxides they are 44 (54%) too low, and order only 8 of 14 clear pairs rightly. Water's own path also runs in such a bath, so a barrier above water's doesn't mean that this etchant slows the step. In our own tests, three new searches in place of the one, with an earlier and less thorough way of following them up, moved 102 barriers by 4 kJ/mol (6%) on average, 13 of them by over 10, and by at most 26. Converging and vibrating the structures again in a triple-zeta basis on every atom moved 21 smaller cases' barriers by 1.2 kJ/mol (1.4%) on average, and by at most 4. The forces leave out the grid's response. Adding it, on a finer grid, moved 34 structures' free energies by 0.3 kJ/mol on average (0.4% of a typical barrier), and by at most 3.", "separate_reactants": {"about": "The zero of every level is the cluster alone at 1 mol/L, and the etchant together with its waters at 1 mol/L, each in the continuum. Its metal has taken up no more water there, so the other levels include any that it then binds.", "cluster": {"centre": "Ti2", "centre's_charge": 1.52, "centre's_neighbours": [{"atoms": "Ti2–O7", "group": "O(Si), which leaves", "length_ang": 1.807, "bond_order": 0.95, "charge": -0.88, "hydrogen_bonds_accepted": 0}, {"atoms": "Ti2–O1", "group": "OH", "length_ang": 1.821, "bond_order": 0.98, "charge": -0.79, "hydrogen_bonds_accepted": 0, "angle_from_the_leaving_atom": 108}, {"atoms": "Ti2–O3", "group": "O(Si)", "length_ang": 1.801, "bond_order": 0.95, "charge": -0.88, "hydrogen_bonds_accepted": 0, "angle_from_the_leaving_atom": 110}, {"atoms": "Ti2–O5", "group": "O(Si)", "length_ang": 1.805, "bond_order": 0.94, "charge": -0.88, "hydrogen_bonds_accepted": 0, "angle_from_the_leaving_atom": 110}], "highest_filled_eV": -10.796, "lowest_empty_eV": 0.553, "imaginary_modes_counted_as_real_per_cm": ["7i"]}, "etchant_with_its_waters": {"molecules": "OH⁻ + 3 H₂O", "highest_filled_eV": -9.85}}, "mechanism": "hydrolysis, in which the metal's uptake of water isn't counted as a step of its own", "lowest_path_found": [{"point": "the reactants' complex", "molecules": "Si₃TiH₁₁O₅⁻ + 3 H₂O", "free_energy_at_25_C_kJ_per_mol": {"ωB97M-V": -30.9, "PBE0-D3(BJ)": -20.3, "r²SCAN-D4": -29.7, "LC-ωPBE-D3(BJ)": -25.5, "ωB97M-V in C-PCM": -27.5}, "energy_without_thermal_terms_by_ωB97M-V_kJ_per_mol": -126.9, "centre": "Ti2", "centre's_charge": 1.37, "centre's_neighbours": [{"atoms": "Ti2–O7", "group": "O(Si), which leaves", "length_ang": 1.94, "bond_order": 0.61, "charge": -0.97, "hydrogen_bonds_accepted": 1}, {"atoms": "Ti2–O1", "group": "O", "length_ang": 1.667, "bond_order": 1.8, "charge": -0.77, "hydrogen_bonds_accepted": 0, "angle_from_the_leaving_atom": 113}, {"atoms": "Ti2–O3", "group": "O(Si)", "length_ang": 1.918, "bond_order": 0.69, "charge": -0.97, "hydrogen_bonds_accepted": 0, "angle_from_the_leaving_atom": 94}, {"atoms": "Ti2–O5", "group": "O(Si)", "length_ang": 1.936, "bond_order": 0.61, "charge": -0.97, "hydrogen_bonds_accepted": 1, "angle_from_the_leaving_atom": 130}, {"atoms": "Ti2–O10", "group": "OH₂", "length_ang": 2.293, "bond_order": 0.23, "charge": -0.74, "hydrogen_bonds_accepted": 0, "angle_from_the_leaving_atom": 80}], "imaginary_modes_counted_as_real_per_cm": ["12i"]}, {"point": "saddle 1", "what": "Between the two ends of its descents, Ti2–O7 breaks.", "unstable_mode_per_cm": "56i", "that_mode_mostly_changes": ["Ti2–O7"], "free_energy_at_25_C_kJ_per_mol": {"ωB97M-V": -1.0, "PBE0-D3(BJ)": 6.6, "r²SCAN-D4": -1.2, "LC-ωPBE-D3(BJ)": 4.3, "ωB97M-V in C-PCM": -5.8}, "energy_without_thermal_terms_by_ωB97M-V_kJ_per_mol": -94.7, "centre": "Ti2", "centre's_charge": 1.41, "centre's_neighbours": [{"atoms": "Ti2–O7", "group": "OH(Si), which leaves", "length_ang": 2.872, "bond_order": 0.06, "charge": -0.9, "hydrogen_bonds_accepted": 0}, {"atoms": "Ti2–O1", "group": "O", "length_ang": 1.7, "bond_order": 1.53, "charge": -0.8, "hydrogen_bonds_accepted": 2, "angle_from_the_leaving_atom": 81}, {"atoms": "Ti2–O3", "group": "O(Si)", "length_ang": 1.876, "bond_order": 0.75, "charge": -0.95, "hydrogen_bonds_accepted": 0, "angle_from_the_leaving_atom": 72}, {"atoms": "Ti2–O5", "group": "O(Si)", "length_ang": 1.876, "bond_order": 0.72, "charge": -0.96, "hydrogen_bonds_accepted": 0, "angle_from_the_leaving_atom": 75}, {"atoms": "Ti2–O10", "group": "OH", "length_ang": 1.87, "bond_order": 0.86, "charge": -0.85, "hydrogen_bonds_accepted": 0, "angle_from_the_leaving_atom": 173}]}, {"point": "the products' complex", "molecules": "Si₂TiH₇O₄⁻ + SiH₄O + 3 H₂O", "free_energy_at_25_C_kJ_per_mol": {"ωB97M-V": -15.4, "PBE0-D3(BJ)": -15.6, "r²SCAN-D4": -19.2, "LC-ωPBE-D3(BJ)": -11.1, "ωB97M-V in C-PCM": -20.7}, "energy_without_thermal_terms_by_ωB97M-V_kJ_per_mol": -104.0, "centre": "Ti2", "centre's_charge": 1.42, "centre's_neighbours": [{"atoms": "Ti2–O7", "group": "OH(Si), which leaves", "length_ang": 3.697, "bond_order": 0, "charge": -0.92, "hydrogen_bonds_accepted": 1}, {"atoms": "Ti2–O1", "group": "OH", "length_ang": 1.844, "bond_order": 0.91, "charge": -0.86, "hydrogen_bonds_accepted": 0}, {"atoms": "Ti2–O3", "group": "O(Si)", "length_ang": 1.867, "bond_order": 0.77, "charge": -0.95, "hydrogen_bonds_accepted": 0}, {"atoms": "Ti2–O5", "group": "O(Si)", "length_ang": 1.868, "bond_order": 0.77, "charge": -0.95, "hydrogen_bonds_accepted": 0}, {"atoms": "Ti2–O10", "group": "O", "length_ang": 1.708, "bond_order": 1.47, "charge": -0.8, "hydrogen_bonds_accepted": 2}]}], "barrier": {"at_25_C_kJ_per_mol": {"ωB97M-V": 30.0, "PBE0-D3(BJ)": 26.8, "r²SCAN-D4": 28.5, "LC-ωPBE-D3(BJ)": 29.8, "ωB97M-V in C-PCM": 21.6}, "range_over_the_methods_kJ_per_mol": 8.4, "that_range_as_percent_of_ωB97M-V's_barrier": 28, "by_ωB97M-V_it_runs": "from the reactants' complex to saddle 1", "its_parts_by_ωB97M-V_kJ_per_mol": {"energy_in_a_vacuum": 8.0, "the_continuum": 24.2, "zero_point_energy": -5.2, "thermal_enthalpy": -1.9, "minus_T_times_entropy": 5.0}, "the_same_rise_by_the_structures'_B3LYP-D4_kJ_per_mol": 32.6}, "rates": [{"celsius": 25, "barrier_by_ωB97M-V_kJ_per_mol": 30.0, "log10_of_the_rate_per_second_with_1_mol_per_L_of_etchant": {"ωB97M-V": 7.5, "PBE0-D3(BJ)": 8.1, "r²SCAN-D4": 7.8, "LC-ωPBE-D3(BJ)": 7.6, "ωB97M-V in C-PCM": 9.0}}, {"celsius": 80, "barrier_by_ωB97M-V_kJ_per_mol": 30.4, "log10_of_the_rate_per_second_with_1_mol_per_L_of_etchant": {"ωB97M-V": 8.4, "PBE0-D3(BJ)": 8.8, "r²SCAN-D4": 8.6, "LC-ωPBE-D3(BJ)": 8.4, "ωB97M-V in C-PCM": 9.6}}], "net_reaction": {"about": "That bond's reaction with the neutral reagent, between separate molecules in the continuum with no explicit water, each at 1 mol/L but for water, which is pure. Against eight measured equilibria, ωB97M-V's net reactions are 28 kJ/mol (109%) too favourable for the four in which HF replaces a borate's OH, and 6 (47%) off on average for the rest.", "smiles": "O + [OH][Ti]([O][SiH3])([O][SiH3])[O][SiH3] >> O[SiH3] + [OH][Ti]([OH])([O][SiH3])[O][SiH3]", "free_energy_at_25_C_kJ_per_mol": {"ωB97M-V": 12.1, "PBE0-D3(BJ)": 14.3, "r²SCAN-D4": 12.2, "LC-ωPBE-D3(BJ)": 14.4, "CCSD(T)": 17.6, "ωB97M-V in C-PCM": 12.3}, "energy_without_thermal_terms_by_ωB97M-V_kJ_per_mol": 27.4}, "starts_in_the_search": 11659, "series": ["M(OSiH₃)₂(OH)–OSiH₃, in which what changes is the element M", "Ti(OSiH₃)₂(OH)–OSiH₃ with each etchant"], "structures_ang": {"the separate cluster": ["O 1.269 -1.423 2.219", "Ti 0.492 -0.618 0.782", "O -1.179 -0.075 1.178", "Si -2.641 0.679 1.158", "O 1.432 0.839 0.281", "Si 1.769 2.335 -0.317", "O 0.451 -1.814 -0.571", "Si 0.223 -2.368 -2.105", "H 1.344 -1.009 3.094", "H -2.449 2.135 0.949", "H -3.471 0.128 0.058", "H -3.324 0.451 2.455", "H 2.360 2.204 -1.671", "H 2.735 3.013 0.581", "H 0.523 3.136 -0.398", "H -1.205 -2.221 -2.484", "H 1.065 -1.593 -3.049", "H 0.605 -3.800 -2.161"], "the reactants' complex": ["O 0.288 2.725 -1.094", "Ti -0.026 1.243 -0.398", "O -1.090 1.677 1.138", "Si -1.056 1.500 2.753", "O 1.433 0.608 0.704", "Si 2.862 1.056 1.345", "O -1.456 0.269 -1.276", "Si -2.023 -0.023 -2.779", "O -2.147 -1.642 0.565", "O 1.160 0.188 -2.053", "O 0.554 -2.010 1.093", "O 1.080 -2.449 -1.546", "H -1.976 -0.914 -0.083", "H -2.181 2.255 3.373", "H -1.194 0.075 3.167", "H 0.211 2.014 3.345", "H 3.181 0.207 2.525", "H 3.968 0.897 0.358", "H 2.851 2.478 1.784", "H -1.459 -1.283 -3.337", "H -1.696 1.085 -3.717", "H -3.504 -0.172 -2.739", "H -2.668 -1.234 1.273", "H 1.162 -0.801 -1.915", "H 2.093 0.451 -2.054", "H -0.424 -1.900 1.027", "H 0.902 -1.089 1.062", "H 0.876 -2.391 -0.575", "H 0.281 -2.820 -1.950"], "saddle 1": ["O 1.609 -0.642 0.652", "Ti 0.763 0.630 1.396", "O -0.238 0.097 2.890", "Si -1.120 -1.142 3.481", "O -0.079 1.745 0.144", "Si -0.066 2.431 -1.332", "O -1.465 -0.907 0.438", "Si -2.798 -0.065 -0.025", "O 1.073 -1.149 -3.323", "O 2.063 1.752 2.138", "O 2.940 -0.052 -1.640", "O 0.269 -2.376 -0.933", "H 0.421 -0.465 -3.539", "H -0.681 -2.458 2.947", "H -0.953 -1.183 4.962", "H -2.571 -0.973 3.208", "H 1.193 3.197 -1.549", "H -0.173 1.418 -2.415", "H -1.210 3.372 -1.467", "H -3.981 -0.961 -0.132", "H -2.613 0.597 -1.342", "H -3.067 0.954 1.014", "H 1.764 -0.675 -2.795", "H 3.002 1.536 2.044", "H -0.961 -1.495 -0.189", "H 2.487 -0.224 -0.772", "H 3.063 0.909 -1.675", "H 0.873 -1.845 -0.351", "H 0.455 -2.026 -1.834"], "the products' complex": ["O -1.237 -0.779 1.577", "Ti 0.144 0.412 1.304", "O 1.596 -0.043 2.386", "Si 3.174 -0.427 2.531", "O -0.437 2.142 1.704", "Si -0.749 3.636 1.126", "O -1.327 0.160 -2.078", "Si -2.342 1.458 -2.199", "O 0.157 -3.759 -0.940", "O 0.606 0.345 -0.339", "O -2.083 -2.161 -0.665", "O 2.008 -1.775 -1.227", "H -1.584 -1.311 0.818", "H 3.367 -1.386 3.652", "H 3.989 0.786 2.810", "H 3.693 -1.057 1.285", "H 0.056 4.648 1.862", "H -0.412 3.732 -0.320", "H -2.187 3.974 1.295", "H -3.495 1.025 -3.023", "H -2.820 1.890 -0.860", "H -1.675 2.613 -2.852", "H 0.169 -4.284 -1.755", "H 1.522 -0.972 -0.893", "H -0.549 0.248 -1.439", "H -1.317 -2.768 -0.803", "H -1.906 -1.404 -1.264", "H 0.870 -3.080 -1.060", "H 2.770 -1.864 -0.635"]}, "run_times": ["search by a learned potential (OrbMol-v2) plus a model of solvation (29 atoms): 644 s on 32 vCPUs (AMD EPYC).", "convergence of saddles, with the descents to their ends, by B3LYP-D4 in C-PCM water, in PySCF (29 atoms): 849 s on 16 vCPUs (AMD EPYC).", "relaxation of the lowest candidates by B3LYP-D4 in C-PCM water, in PySCF, 2 runs (29 atoms): 740 to 959 s each on 16 vCPUs (AMD EPYC).", "search by a learned potential (OrbMol-v2) plus a model of solvation, 6 runs (11 to 29 atoms): 99 to 646 s each on 16 vCPUs (AMD EPYC, Intel Xeon).", "vibrations by B3LYP-D4 in C-PCM water, in PySCF, 3 runs (29 atoms): 624 to 1,084 s each on 32 vCPUs (AMD EPYC, Intel Xeon).", "def2-TZVPD single points in PySCF, in four functionals in SMD water, and in ωB97M-V also in C-PCM and a vacuum, 3 runs (29 atoms): 977 to 1,052 s each on 8 vCPUs (AMD EPYC).", "relaxation of the lowest candidates by B3LYP-D4 in C-PCM water, in PySCF, 2 runs (15 to 18 atoms): 193 to 323 s each on 8 vCPUs (AMD EPYC).", "vibrations by B3LYP-D4 in C-PCM water, in PySCF, 2 runs (15 to 18 atoms): 198 to 321 s each on 16 vCPUs (AMD EPYC, Intel Xeon).", "relaxation of the lowest candidates by B3LYP-D4 in C-PCM water, in PySCF, 3 runs (3 to 11 atoms): 17 to 108 s each on 4 vCPUs (AMD EPYC).", "vibrations by B3LYP-D4 in C-PCM water, in PySCF, 3 runs (3 to 11 atoms): 7 to 101 s each on 4 vCPUs (AMD EPYC).", "search by a learned potential (OrbMol-v2) plus a model of solvation, 2 runs (3 to 6 atoms): 10 to 18 s each on 4 vCPUs (AMD EPYC).", "def2-TZVPD single points in PySCF, in four functionals in SMD water, and in ωB97M-V also in C-PCM and a vacuum, 5 runs (3 to 18 atoms): 18 to 432 s each on 4 vCPUs (AMD EPYC)."]}